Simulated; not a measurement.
{"formula": "TiCu5Ga2", "space_group": "P4/mmm", "property": "plasma frequency and Fermi velocity", "method": {"name": "r²SCAN", "program": "The DFT code and BoltzTraP2 26.3.1", "known_error": "In our tests on 28 metals, its plasma frequencies missed the measured ones by 13% in the median and were mostly too high, most of all in the magnets Fe and FeSn, at 1.7 and 2.6 times the measured."}, "notes": ["BoltzTraP2 interpolated the bands from 189 irreducible k-points. The sums over the Fermi surface are at 300 K, without spin–orbit coupling. The plasma frequency is Drude's, unscreened. All electrons are taken to have one mean free path λ, which isn't calculated. Correlations that make electrons heavier are left out."], "structure": {"cell": {"a": 4.202, "c": 5.798}, "sites": [["Ti", "1a", 0, 0, 0], ["Cu", "1d", 0.5, 0.5, 0.5], ["Cu", "4i", 0, 0.5, 0.258], ["Ga", "1b", 0, 0, 0.5], ["Ga", "1c", 0.5, 0.5, 0]], "relaxed_in": "r²SCAN", "starting_structure": "a calculated one from the Open Quantum Materials Database"}, "values": {"plasma_frequency_eV": 4.38, "rms_fermi_velocity_1e5_m_per_s": 5.0, "resistivity_times_mean_free_path_1e-16_ohm_m2": 14.9, "lowest_plasma_frequency_eV": 4.23, "highest_plasma_frequency_eV": 4.66, "resistivity_times_mean_free_path_along_best_axis_1e-16_ohm_m2": 12.3, "resistivity_times_mean_free_path_along_worst_axis_1e-16_ohm_m2": 16.5}, "ground_state": {"method": "r²SCAN", "program": "dft", "energy_above_hull_meV_per_atom": 54, "magnetic_order": "none"}, "notes_on_the_results": {"notes": ["The plasma frequency is 4.23 eV in the ab plane and 4.66 along c, with a root mean square of 4.38. On their own k-mesh, these sums have 0.38 states per eV and atom at the Fermi level.", "The resistivity times λ is 16.5 × 10⁻¹⁶ Ω m² in the ab plane and 12.3 along c, with a harmonic mean of 14.9."]}, "run_times": {"this_property": ["r²SCAN single point with band energies, 2 runs (8 atoms, 490 k-points): 20 s (bands at 84 k-points) and 24 s (bands at 189 k-points) on 4 vCPUs (Intel Xeon).", "r²SCAN single point with band energies (8 atoms, 490 k-points, bands at 320 k-points): 9 s on 16 vCPUs (Intel Xeon).", "BoltzTraP2, band interpolation and Boltzmann transport, 2 runs (8 atoms, 5 bands): 9 s (84 irreducible k-points) and 9 s (189 irreducible k-points) on 4 vCPUs (Intel Xeon).", "Together these used 6.5 vCPU-minutes."]}}